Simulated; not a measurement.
{"material": "amorphous Ti₁O₁.₇₁N₀.₁₉ on 4H-SiC", "family": "amorphous insulators on GaN and silicon carbide", "design": {"channel": "4H-SiC", "host": "Ti", "guest": null, "share": 0.3, "nitrogen": 0.1}, "what": "one periodic stack of amorphous Ti₁O₁.₇₁N₀.₁₉ and 4H-SiC(0001), with two interfaces", "formula": "Ti34C120H24N8O68Si120", "method": "Quenched from the melt with the learned potential PET-MAD, and partly relaxed in r²SCAN with the channel's inner planes held. The barriers use this stack's line-up, HSE06 edges for the channel, and dielectric-dependent PBE0 edges for the vibrating glass. The channel is two mirrored halves, whose backs are capped with hydrogen and face each other across a gap.", "check_against_measurements": {"summary": "Barriers for holes were compared with 18 photoemission values from three groups, mostly of simple oxides on GaN. A change of insulator within one group's values was 0.63 eV off, against 1.03 eV for predicting no change, but among the metal oxides alone it was hardly better than predicting no change. Barriers for electrons failed the same check (1.6 eV off, no better than no change), and oxynitrides, the interface's own dipole and the other properties are unchecked.", "properties": {"barrier for holes": {"bar": "missed, with an error in a change of 0.63 eV, where 0.5 was allowed and predicting no change gives 1.03", "least_change_taken_as_resolved": "0.65 eV"}}, "failed": {"barrier for electrons": "an error in a change of 1.63 eV, against a bar of 0.50 and 1.60 for predicting no change"}}, "known_limit": "Against 12 measured cases on GaN and SiC, ten of this method's conduction edges were within about 0.8 eV, as often high as low. MgO's was about 3 eV too low, and that of an oxide of Al and Ti 1.5 eV too high. So a change in the barrier for electrons between insulators was no better than predicting none.", "caveats": ["By our own rule, a cell is partly crystallised if its cations' strongest Bragg peak is over half a perfect crystal's. Glassy ones have 0.15 to 0.4 of it, and some lie between.", "The hybrid's gaps of these glasses can miss those of real films by about 2 eV either way. Silica's is 9.9 eV against a measured 8.9 (Afanas'ev and Stesmans, 2000), and MgO's barriers on GaN are 2.3 eV for holes and 0.1 for electrons, against a measured 1.2 and 2.8 (Supardan and colleagues, 2019)."], "quench_ps": 13.8, "partly_crystallised": false, "strongest_bragg_peak_of_the_cations": 0.404, "barriers_ev": {"electrons": -0.296, "holes": 1.068}, "r2scan_gap_at_one_k_point_ev": 1.986, "largest_force_left_ev_angstrom": 0.909, "structure_from_learned_potential": {"lattice_angstrom": [[9.228, 5.328, 0.0], [-9.228, 5.328, 0.0], [0.0, 0.0, 44.188]], "sites_fractional": [["Si", 0.001, 0.5068, 0.6193], ["Si", 0.1652, 0.8358, 0.6186], ["Si", 0.9975, 0.0023, 0.62], ["Si", 0.1686, 0.3369, 0.6206], ["Si", 0.3317, 0.6676, 0.6198], ["Si", 0.3336, 0.1747, 0.6218], ["Si", 0.5018, 0.5032, 0.6206], ["Si", 0.6674, 0.8391, 0.62], ["Si", 0.5007, 0.002, 0.621], ["Si", 0.667, 0.3395, 0.6212], ["Si", 0.8322, 0.6718, 0.6196], ["Si", 0.8326, 0.1727, 0.6205], ["C", 0.1672, 0.67, 0.6049], ["C", 0.3343, 0.0055, 0.6077], ["C", 0.1655, 0.169, 0.6066], ["C", 0.3349, 0.5018, 0.606], ["C", 0.4992, 0.8352, 0.6063], ["C", 0.5008, 0.3369, 0.6062], ["C", 0.6659, 0.671, 0.6061], ["C", 0.8328, 0.0058, 0.6058], ["C", 0.6656, 0.1711, 0.6065], ["C", 0.8335, 0.5049, 0.6059], ["C", 0.9985, 0.8365, 0.6053], ["C", 0.0013, 0.338, 0.6068], ["Si", 0.1666, 0.667, 0.5627], ["Si", 0.334, 0.0016, 0.5639], ["Si", 0.1665, 0.1671, 0.5636], ["Si", 0.3338, 0.5, 0.5633], ["Si", 0.4999, 0.8336, 0.5634], ["Si", 0.5001, 0.3337, 0.5635], ["Si", 0.6662, 0.6672, 0.5633], ["Si", 0.8332, 0.0012, 0.5632], ["Si", 0.6663, 0.1674, 0.5636], ["Si", 0.8331, 0.5007, 0.5632], ["Si", 0.9994, 0.8336, 0.5629], ["Si", 0.0002, 0.3339, 0.5635], ["C", 0.1667, 0.5, 0.5491], ["C", 0.3333, 0.8333, 0.5491], ["C", 0.1667, 1.0, 0.5491], ["C", 0.3333, 0.3333, 0.5491], ["C", 0.5, 0.6667, 0.5491], ["C", 0.5, 0.1667, 0.5491], ["C", 0.6667, 0.5, 0.5491], ["C", 0.8333, 0.8333, 0.5491], ["C", 0.6667, 1.0, 0.5491], ["C", 0.8333, 0.3333, 0.5491], ["C", 0.0, 0.6667, 0.5491], ["C", 0.0, 0.1667, 0.5491], ["Si", 0.1667, 0.5, 0.5062], ["Si", 0.3333, 0.8333, 0.5062], ["Si", 0.1667, 1.0, 0.5062], ["Si", 0.3333, 0.3333, 0.5062], ["Si", 0.5, 0.6667, 0.5062], ["Si", 0.5, 0.1667, 0.5062], ["Si", 0.6667, 0.5, 0.5062], ["Si", 0.8333, 0.8333, 0.5062], ["Si", 0.6667, 1.0, 0.5062], ["Si", 0.8333, 0.3333, 0.5062], ["Si", 0.0, 0.6667, 0.5062], ["Si", 0.0, 0.1667, 0.5062], ["C", 0.1667, 0.6667, 0.4919], ["C", 0.3333, 0.0, 0.4919], ["C", 0.1667, 0.1667, 0.4919], ["C", 0.3333, 0.5, 0.4919], ["C", 0.5, 0.8333, 0.4919], ["C", 0.5, 0.3333, 0.4919], ["C", 0.6667, 0.6667, 0.4919], ["C", 0.8333, 0.0, 0.4919], ["C", 0.6667, 0.1667, 0.4919], ["C", 0.8333, 0.5, 0.4919], ["C", 0.0, 0.8333, 0.4919], ["C", 0.0, 0.3333, 0.4919], ["Si", 0.1667, 0.6667, 0.4492], ["Si", 0.3333, 0.0, 0.4492], ["Si", 0.1667, 0.1667, 0.4492], ["Si", 0.3333, 0.5, 0.4492], ["Si", 0.5, 0.8333, 0.4492], ["Si", 0.5, 0.3333, 0.4492], ["Si", 0.6667, 0.6667, 0.4492], ["Si", 0.8333, 0.0, 0.4492], ["Si", 0.6667, 0.1667, 0.4492], ["Si", 0.8333, 0.5, 0.4492], ["Si", 0.0, 0.8333, 0.4492], ["Si", 0.0, 0.3333, 0.4492], ["C", 1.0, 0.5, 0.4351], ["C", 0.1667, 0.8333, 0.4351], ["C", 0.0, 0.0, 0.4351], ["C", 0.1667, 0.3333, 0.4351], ["C", 0.3333, 0.6667, 0.4351], ["C", 0.3333, 0.1667, 0.4351], ["C", 0.5, 0.5, 0.4351], ["C", 0.6667, 0.8333, 0.4351], ["C", 0.5, 1.0, 0.4351], ["C", 0.6667, 0.3333, 0.4351], ["C", 0.8333, 0.6667, 0.4351], ["C", 0.8333, 0.1667, 0.4351], ["Si", 1.0, 0.5, 0.3923], ["Si", 0.1667, 0.8333, 0.3923], ["Si", 0.0, 0.0, 0.3923], ["Si", 0.1667, 0.3333, 0.3923], ["Si", 0.3333, 0.6667, 0.3923], ["Si", 0.3333, 0.1667, 0.3923], ["Si", 0.5, 0.5, 0.3923], ["Si", 0.6667, 0.8333, 0.3923], ["Si", 0.5, 1.0, 0.3923], ["Si", 0.6667, 0.3333, 0.3923], ["Si", 0.8333, 0.6667, 0.3923], ["Si", 0.8333, 0.1667, 0.3923], ["C", 0.1667, 0.6667, 0.378], ["C", 0.3333, 0.0, 0.378], ["C", 0.1667, 0.1667, 0.378], ["C", 0.3333, 0.5, 0.378], ["C", 0.5, 0.8333, 0.378], ["C", 0.5, 0.3333, 0.378], ["C", 0.6667, 0.6667, 0.378], ["C", 0.8333, 0.0, 0.378], ["C", 0.6667, 0.1667, 0.378], ["C", 0.8333, 0.5, 0.378], ["C", 0.0, 0.8333, 0.378], ["C", 0.0, 0.3333, 0.378], ["H", 0.1667, 0.6667, 0.3538], ["H", 0.3333, 0.0, 0.3538], ["H", 0.1667, 0.1667, 0.3538], ["H", 0.3333, 0.5, 0.3538], ["H", 0.5, 0.8333, 0.3538], ["H", 0.5, 0.3333, 0.3538], ["H", 0.6667, 0.6667, 0.3538], ["H", 0.8333, 0.0, 0.3538], ["H", 0.6667, 0.1667, 0.3538], ["H", 0.8333, 0.5, 0.3538], ["H", 0.0, 0.8333, 0.3538], ["H", 0.0, 0.3333, 0.3538], ["Si", 0.9953, 0.4962, 0.9994], ["Si", 0.1621, 0.835, 0.999], ["Si", 0.9987, 0.9997, 0.0025], ["Si", 0.1651, 0.3306, 0.9984], ["Si", 0.3297, 0.6653, 0.998], ["Si", 0.3346, 0.1699, 0.0012], ["Si", 0.5003, 0.5013, 0.9997], ["Si", 0.6683, 0.8328, 0.0025], ["Si", 0.4978, 0.9977, 0.0007], ["Si", 0.6662, 0.333, 0.9987], ["Si", 0.8299, 0.6685, 0.9991], ["Si", 0.8268, 0.1612, 0.0003], ["C", 0.1635, 0.6664, 0.0123], ["C", 0.3318, 0.9997, 0.0137], ["C", 0.1674, 0.1681, 0.0149], ["C", 0.331, 0.4994, 0.0127], ["C", 0.4974, 0.8305, 0.014], ["C", 0.5012, 0.335, 0.0139], ["C", 0.6647, 0.6654, 0.015], ["C", 0.8325, 0.0008, 0.0155], ["C", 0.6636, 0.1659, 0.0144], ["C", 0.8313, 0.5009, 0.0133], ["C", 0.9968, 0.8312, 0.0148], ["C", 0.9972, 0.3297, 0.0131], ["Si", 0.166, 0.6666, 0.0562], ["Si", 0.333, 0.9999, 0.0569], ["Si", 0.1671, 0.1675, 0.0573], ["Si", 0.3328, 0.5, 0.0563], ["Si", 0.499, 0.8323, 0.057], ["Si", 0.5005, 0.3338, 0.0568], ["Si", 0.6664, 0.6661, 0.0573], ["Si", 0.8333, 0.0005, 0.0577], ["Si", 0.6662, 0.1668, 0.057], ["Si", 0.833, 0.5004, 0.0564], ["Si", 0.9994, 0.8323, 0.0571], ["Si", 0.9996, 0.3325, 0.0565], ["C", 0.1667, 0.5, 0.0711], ["C", 0.3333, 0.8333, 0.0711], ["C", 0.1667, 1.0, 0.0711], ["C", 0.3333, 0.3333, 0.0711], ["C", 0.5, 0.6667, 0.0711], ["C", 0.5, 0.1667, 0.0711], ["C", 0.6667, 0.5, 0.0711], ["C", 0.8333, 0.8333, 0.0711], ["C", 0.6667, 1.0, 0.0711], ["C", 0.8333, 0.3333, 0.0711], ["C", 0.0, 0.6667, 0.0711], ["C", 0.0, 0.1667, 0.0711], ["Si", 0.1667, 0.5, 0.114], ["Si", 0.3333, 0.8333, 0.114], ["Si", 0.1667, 1.0, 0.114], ["Si", 0.3333, 0.3333, 0.114], ["Si", 0.5, 0.6667, 0.114], ["Si", 0.5, 0.1667, 0.114], ["Si", 0.6667, 0.5, 0.114], ["Si", 0.8333, 0.8333, 0.114], ["Si", 0.6667, 1.0, 0.114], ["Si", 0.8333, 0.3333, 0.114], ["Si", 0.0, 0.6667, 0.114], ["Si", 0.0, 0.1667, 0.114], ["C", 0.1667, 0.6667, 0.1282], ["C", 0.3333, 0.0, 0.1282], ["C", 0.1667, 0.1667, 0.1282], ["C", 0.3333, 0.5, 0.1282], ["C", 0.5, 0.8333, 0.1282], ["C", 0.5, 0.3333, 0.1282], ["C", 0.6667, 0.6667, 0.1282], ["C", 0.8333, 0.0, 0.1282], ["C", 0.6667, 0.1667, 0.1282], ["C", 0.8333, 0.5, 0.1282], ["C", 0.0, 0.8333, 0.1282], ["C", 0.0, 0.3333, 0.1282], ["Si", 0.1667, 0.6667, 0.171], ["Si", 0.3333, 0.0, 0.171], ["Si", 0.1667, 0.1667, 0.171], ["Si", 0.3333, 0.5, 0.171], ["Si", 0.5, 0.8333, 0.171], ["Si", 0.5, 0.3333, 0.171], ["Si", 0.6667, 0.6667, 0.171], ["Si", 0.8333, 0.0, 0.171], ["Si", 0.6667, 0.1667, 0.171], ["Si", 0.8333, 0.5, 0.171], ["Si", 0.0, 0.8333, 0.171], ["Si", 0.0, 0.3333, 0.171], ["C", 1.0, 0.5, 0.1851], ["C", 0.1667, 0.8333, 0.1851], ["C", 0.0, 0.0, 0.1851], ["C", 0.1667, 0.3333, 0.1851], ["C", 0.3333, 0.6667, 0.1851], ["C", 0.3333, 0.1667, 0.1851], ["C", 0.5, 0.5, 0.1851], ["C", 0.6667, 0.8333, 0.1851], ["C", 0.5, 1.0, 0.1851], ["C", 0.6667, 0.3333, 0.1851], ["C", 0.8333, 0.6667, 0.1851], ["C", 0.8333, 0.1667, 0.1851], ["Si", 1.0, 0.5, 0.2279], ["Si", 0.1667, 0.8333, 0.2279], ["Si", 0.0, 0.0, 0.2279], ["Si", 0.1667, 0.3333, 0.2279], ["Si", 0.3333, 0.6667, 0.2279], ["Si", 0.3333, 0.1667, 0.2279], ["Si", 0.5, 0.5, 0.2279], ["Si", 0.6667, 0.8333, 0.2279], ["Si", 0.5, 1.0, 0.2279], ["Si", 0.6667, 0.3333, 0.2279], ["Si", 0.8333, 0.6667, 0.2279], ["Si", 0.8333, 0.1667, 0.2279], ["C", 0.1667, 0.6667, 0.2422], ["C", 0.3333, 0.0, 0.2422], ["C", 0.1667, 0.1667, 0.2422], ["C", 0.3333, 0.5, 0.2422], ["C", 0.5, 0.8333, 0.2422], ["C", 0.5, 0.3333, 0.2422], ["C", 0.6667, 0.6667, 0.2422], ["C", 0.8333, 0.0, 0.2422], ["C", 0.6667, 0.1667, 0.2422], ["C", 0.8333, 0.5, 0.2422], ["C", 0.0, 0.8333, 0.2422], ["C", 0.0, 0.3333, 0.2422], ["H", 0.1667, 0.6667, 0.2664], ["H", 0.3333, 0.0, 0.2664], ["H", 0.1667, 0.1667, 0.2664], ["H", 0.3333, 0.5, 0.2664], ["H", 0.5, 0.8333, 0.2664], ["H", 0.5, 0.3333, 0.2664], ["H", 0.6667, 0.6667, 0.2664], ["H", 0.8333, 0.0, 0.2664], ["H", 0.6667, 0.1667, 0.2664], ["H", 0.8333, 0.5, 0.2664], ["H", 0.0, 0.8333, 0.2664], ["H", 0.0, 0.3333, 0.2664], ["O", 0.2823, 0.0368, 0.9105], ["O", 0.6448, 0.0738, 0.9085], ["O", 0.3628, 0.8458, 0.9034], ["Ti", 0.3199, 0.5675, 0.7872], ["Ti", 0.0151, 0.5221, 0.7407], ["Ti", 0.1698, 0.7364, 0.7906], ["O", 0.5284, 0.0762, 0.8128], ["O", 0.827, 0.9939, 0.8452], ["Ti", 0.9912, 0.7735, 0.8329], ["Ti", 0.8478, 0.9653, 0.8051], ["Ti", 0.4925, 0.215, 0.8261], ["O", 0.8688, 0.8079, 0.8112], ["O", 0.8161, 0.8393, 0.907], ["O", 0.8001, 0.3046, 0.8058], ["O", 0.5139, 0.5004, 0.6581], ["O", 0.5392, 0.3142, 0.7855], ["O", 0.5497, 0.7687, 0.9204], ["O", 0.3166, 0.6516, 0.6562], ["N", 0.081, 0.0909, 0.9122], ["Ti", 0.876, 0.7198, 0.7429], ["Ti", 0.2254, 0.1156, 0.8753], ["O", 0.4902, 0.6328, 0.7557], ["N", 0.6828, 0.367, 0.66], ["Ti", 0.3131, 0.3181, 0.6879], ["Ti", 0.5072, 0.9333, 0.7859], ["Ti", 0.1368, 0.0144, 0.7319], ["O", 0.1768, 0.1769, 0.7113], ["O", 0.5025, 0.9853, 0.9632], ["O", 0.8266, 0.3808, 0.748], ["O", 0.7982, 0.1431, 0.9628], ["N", 0.3623, 0.744, 0.8027], ["O", 0.9395, 0.906, 0.7529], ["Ti", 0.4538, 0.0507, 0.8975], ["Ti", 0.1401, 0.2901, 0.9198], ["Ti", 0.4859, 0.351, 0.9336], ["O", 0.1804, 0.3484, 0.658], ["O", 0.5837, 0.088, 0.7569], ["N", 0.0255, 0.6926, 0.7559], ["Ti", 0.8289, 0.3394, 0.6864], ["Ti", 0.7112, 0.4636, 0.8851], ["O", 0.1587, 0.8589, 0.9623], ["O", 0.6873, 0.8444, 0.9655], ["O", 0.0085, 0.0046, 0.9661], ["O", 0.0017, 0.5141, 0.6568], ["N", 0.0628, 0.9461, 0.8629], ["Ti", 0.2154, 0.2116, 0.7953], ["O", 0.967, 0.286, 0.9164], ["O", 0.6467, 0.3515, 0.8484], ["O", 0.5524, 0.2663, 0.9066], ["Ti", 0.6586, 0.0147, 0.6848], ["O", 0.8494, 0.6048, 0.8602], ["O", 0.2456, 0.5135, 0.8972], ["O", 0.6896, 0.1764, 0.7036], ["O", 0.7119, 0.7047, 0.7119], ["O", 0.99, 0.8305, 0.7038], ["O", 0.2257, 0.0935, 0.7675], ["Ti", 0.8369, 0.8624, 0.6836], ["O", 0.9888, 0.4069, 0.8558], ["O", 0.977, 0.4716, 0.9626], ["N", 0.6769, 0.9079, 0.7771], ["O", 0.3336, 0.1767, 0.9632], ["Ti", 0.333, 0.8559, 0.719], ["O", 0.4015, 0.0859, 0.8617], ["O", 0.1667, 0.8802, 0.8116], ["Ti", 0.8488, 0.3336, 0.9371], ["O", 0.6823, 0.8557, 0.6573], ["O", 0.1518, 0.5333, 0.7682], ["O", 0.5146, 0.9951, 0.6579], ["Ti", 0.6384, 0.9741, 0.9409], ["Ti", 0.162, 0.0193, 0.9439], ["O", 0.1233, 0.2376, 0.8688], ["O", 0.2557, 0.4612, 0.8239], ["O", 0.5211, 0.867, 0.714], ["O", 0.8246, 0.6774, 0.6574], ["Ti", 0.8726, 0.4494, 0.8337], ["O", 0.3099, 0.2096, 0.831], ["O", 0.3356, 0.3855, 0.7753], ["O", 0.2755, 0.9844, 0.7131], ["O", 0.0223, 0.1354, 0.7981], ["O", 0.006, 0.3903, 0.7056], ["O", 0.7911, 0.9719, 0.7081], ["O", 0.305, 0.4756, 0.7056], ["O", 0.823, 0.1811, 0.6579], ["Ti", 0.7001, 0.7117, 0.9347], ["O", 0.332, 0.2013, 0.6582], ["O", 0.5123, 0.5045, 0.9626], ["O", 0.1661, 0.3234, 0.9612], ["O", 0.8514, 0.5353, 0.7029], ["Ti", 0.3539, 0.6881, 0.9196], ["O", 0.8152, 0.6812, 0.9622], ["Ti", 0.5208, 0.4629, 0.7552], ["Ti", 0.1599, 0.4185, 0.8593], ["Ti", 0.1897, 0.515, 0.6844], ["O", 0.9782, 0.9875, 0.6567], ["O", 0.6682, 0.328, 0.9616], ["Ti", 0.9303, 0.9899, 0.8801], ["O", 0.837, 0.4411, 0.9071], ["O", 0.6259, 0.5368, 0.9111], ["O", 0.7068, 0.5802, 0.7636], ["O", 0.3311, 0.8579, 0.7587], ["O", 0.1489, 0.82, 0.6551], ["O", 0.5081, 0.3977, 0.7145], ["O", 0.3212, 0.6652, 0.9609], ["Ti", 0.6386, 0.8145, 0.739], ["Ti", 0.664, 0.502, 0.683], ["N", 0.1676, 0.6712, 0.7066], ["Ti", 0.6819, 0.2626, 0.7732], ["Ti", 0.0299, 0.6954, 0.6835], ["N", 0.0058, 0.6134, 0.8146], ["O", 0.3387, 0.3232, 0.9107]]}, "structure_after_r2scan": {"lattice_angstrom": [[9.228, 5.328, 0.0], [-9.228, 5.328, 0.0], [0.0, 0.0, 44.188]], "sites_fractional": [["Si", 0.0038, 0.5065, 0.6192], ["Si", 0.168, 0.8349, 0.6185], ["Si", 0.0002, 0.0001, 0.62], ["Si", 0.1716, 0.3362, 0.62], ["Si", 0.3355, 0.6676, 0.6192], ["Si", 0.3367, 0.1726, 0.621], ["Si", 0.5042, 0.5012, 0.6198], ["Si", 0.6701, 0.8371, 0.6196], ["Si", 0.504, 0.9998, 0.6214], ["Si", 0.6712, 0.3374, 0.6221], ["Si", 0.8352, 0.6699, 0.6189], ["Si", 0.8355, 0.1708, 0.6214], ["C", 0.1701, 0.6696, 0.6048], ["C", 0.3374, 0.0038, 0.6076], ["C", 0.1675, 0.1675, 0.6065], ["C", 0.3375, 0.5012, 0.6056], ["C", 0.5024, 0.8345, 0.606], ["C", 0.5044, 0.3354, 0.6062], ["C", 0.6683, 0.6695, 0.6059], ["C", 0.8357, 0.0047, 0.6061], ["C", 0.6685, 0.1693, 0.6071], ["C", 0.8356, 0.503, 0.6059], ["C", 0.0014, 0.8354, 0.6051], ["C", 0.0032, 0.3369, 0.6071], ["Si", 0.167, 0.6669, 0.5627], ["Si", 0.3346, 0.0011, 0.5638], ["Si", 0.1666, 0.1667, 0.5635], ["Si", 0.3342, 0.5, 0.5631], ["Si", 0.5005, 0.8335, 0.5633], ["Si", 0.501, 0.3334, 0.5635], ["Si", 0.6665, 0.667, 0.5631], ["Si", 0.8336, 0.0011, 0.5634], ["Si", 0.6667, 0.1672, 0.5639], ["Si", 0.8333, 0.5002, 0.5632], ["Si", 0.9999, 0.8334, 0.5628], ["Si", 0.0003, 0.3336, 0.5636], ["C", 0.1667, 0.5, 0.5491], ["C", 0.3333, 0.8333, 0.5491], ["C", 0.1667, 1.0, 0.5491], ["C", 0.3333, 0.3333, 0.5491], ["C", 0.5, 0.6667, 0.5491], ["C", 0.5, 0.1667, 0.5491], ["C", 0.6667, 0.5, 0.5491], ["C", 0.8333, 0.8333, 0.5491], ["C", 0.6667, 1.0, 0.5491], ["C", 0.8333, 0.3333, 0.5491], ["C", 0.0, 0.6667, 0.5491], ["C", 0.0, 0.1667, 0.5491], ["Si", 0.1667, 0.5, 0.5062], ["Si", 0.3333, 0.8333, 0.5062], ["Si", 0.1667, 1.0, 0.5062], ["Si", 0.3333, 0.3333, 0.5062], ["Si", 0.5, 0.6667, 0.5062], ["Si", 0.5, 0.1667, 0.5062], ["Si", 0.6667, 0.5, 0.5062], ["Si", 0.8333, 0.8333, 0.5062], ["Si", 0.6667, 1.0, 0.5062], ["Si", 0.8333, 0.3333, 0.5062], ["Si", 0.0, 0.6667, 0.5062], ["Si", 0.0, 0.1667, 0.5062], ["C", 0.1667, 0.6667, 0.4919], ["C", 0.3333, 0.0, 0.4919], ["C", 0.1667, 0.1667, 0.4919], ["C", 0.3333, 0.5, 0.4919], ["C", 0.5, 0.8333, 0.4919], ["C", 0.5, 0.3333, 0.4919], ["C", 0.6667, 0.6667, 0.4919], ["C", 0.8333, 0.0, 0.4919], ["C", 0.6667, 0.1667, 0.4919], ["C", 0.8333, 0.5, 0.4919], ["C", 0.0, 0.8333, 0.4919], ["C", 0.0, 0.3333, 0.4919], ["Si", 0.1667, 0.6667, 0.4492], ["Si", 0.3333, 0.0, 0.4492], ["Si", 0.1667, 0.1667, 0.4492], ["Si", 0.3333, 0.5, 0.4492], ["Si", 0.5, 0.8333, 0.4492], ["Si", 0.5, 0.3333, 0.4492], ["Si", 0.6667, 0.6667, 0.4492], ["Si", 0.8333, 0.0, 0.4492], ["Si", 0.6667, 0.1667, 0.4492], ["Si", 0.8333, 0.5, 0.4492], ["Si", 0.0, 0.8333, 0.4492], ["Si", 0.0, 0.3333, 0.4492], ["C", 1.0, 0.5, 0.4351], ["C", 0.1667, 0.8333, 0.4351], ["C", 0.0, 0.0, 0.4351], ["C", 0.1667, 0.3333, 0.4351], ["C", 0.3333, 0.6667, 0.4351], ["C", 0.3333, 0.1667, 0.4351], ["C", 0.5, 0.5, 0.4351], ["C", 0.6667, 0.8333, 0.4351], ["C", 0.5, 1.0, 0.4351], ["C", 0.6667, 0.3333, 0.4351], ["C", 0.8333, 0.6667, 0.4351], ["C", 0.8333, 0.1667, 0.4351], ["Si", 1.0, 0.5, 0.3923], ["Si", 0.1667, 0.8333, 0.3923], ["Si", 0.0, 0.0, 0.3923], ["Si", 0.1667, 0.3333, 0.3923], ["Si", 0.3333, 0.6667, 0.3923], ["Si", 0.3333, 0.1667, 0.3923], ["Si", 0.5, 0.5, 0.3923], ["Si", 0.6667, 0.8333, 0.3923], ["Si", 0.5, 1.0, 0.3923], ["Si", 0.6667, 0.3333, 0.3923], ["Si", 0.8333, 0.6667, 0.3923], ["Si", 0.8333, 0.1667, 0.3923], ["C", 0.1667, 0.6667, 0.378], ["C", 0.3333, 0.0, 0.378], ["C", 0.1667, 0.1667, 0.378], ["C", 0.3333, 0.5, 0.378], ["C", 0.5, 0.8333, 0.378], ["C", 0.5, 0.3333, 0.378], ["C", 0.6667, 0.6667, 0.378], ["C", 0.8333, 0.0, 0.378], ["C", 0.6667, 0.1667, 0.378], ["C", 0.8333, 0.5, 0.378], ["C", 0.0, 0.8333, 0.378], ["C", 0.0, 0.3333, 0.378], ["H", 0.1667, 0.6667, 0.3538], ["H", 0.3333, 0.0, 0.3538], ["H", 0.1667, 0.1667, 0.3538], ["H", 0.3333, 0.5, 0.3538], ["H", 0.5, 0.8333, 0.3538], ["H", 0.5, 0.3333, 0.3538], ["H", 0.6667, 0.6667, 0.3538], ["H", 0.8333, 0.0, 0.3538], ["H", 0.6667, 0.1667, 0.3538], ["H", 0.8333, 0.5, 0.3538], ["H", 0.0, 0.8333, 0.3538], ["H", 0.0, 0.3333, 0.3538], ["Si", 0.9956, 0.4953, 0.9993], ["Si", 0.1626, 0.8343, 0.9992], ["Si", 0.9998, 0.9995, 0.0021], ["Si", 0.1658, 0.3298, 0.9982], ["Si", 0.3305, 0.6647, 0.9982], ["Si", 0.3341, 0.1675, 0.0014], ["Si", 0.5011, 0.5006, 0.9996], ["Si", 0.6689, 0.8318, 0.0026], ["Si", 0.4983, 0.9967, 0.0008], ["Si", 0.6661, 0.3318, 0.9989], ["Si", 0.8304, 0.6672, 0.9997], ["Si", 0.8274, 0.1608, 0.0006], ["C", 0.1638, 0.6655, 0.0122], ["C", 0.3324, 0.9984, 0.0139], ["C", 0.1675, 0.1673, 0.0149], ["C", 0.3317, 0.4987, 0.0126], ["C", 0.4982, 0.8299, 0.0141], ["C", 0.5009, 0.3338, 0.0139], ["C", 0.6649, 0.6645, 0.0152], ["C", 0.8333, 0.0001, 0.0154], ["C", 0.6639, 0.1651, 0.0144], ["C", 0.8319, 0.4997, 0.0134], ["C", 0.9973, 0.831, 0.0148], ["C", 0.998, 0.3293, 0.0131], ["Si", 0.1659, 0.6664, 0.0561], ["Si", 0.3331, 0.9996, 0.0569], ["Si", 0.167, 0.1674, 0.0572], ["Si", 0.3329, 0.4997, 0.0562], ["Si", 0.4992, 0.8321, 0.0569], ["Si", 0.5004, 0.3336, 0.0568], ["Si", 0.6662, 0.6659, 0.0574], ["Si", 0.8336, 0.0004, 0.0576], ["Si", 0.6661, 0.1666, 0.057], ["Si", 0.833, 0.5001, 0.0564], ["Si", 0.9994, 0.8323, 0.0571], ["Si", 0.9997, 0.3323, 0.0564], ["C", 0.1667, 0.5, 0.0711], ["C", 0.3333, 0.8333, 0.0711], ["C", 0.1667, 1.0, 0.0711], ["C", 0.3333, 0.3333, 0.0711], ["C", 0.5, 0.6667, 0.0711], ["C", 0.5, 0.1667, 0.0711], ["C", 0.6667, 0.5, 0.0711], ["C", 0.8333, 0.8333, 0.0711], ["C", 0.6667, 1.0, 0.0711], ["C", 0.8333, 0.3333, 0.0711], ["C", 0.0, 0.6667, 0.0711], ["C", 0.0, 0.1667, 0.0711], ["Si", 0.1667, 0.5, 0.114], ["Si", 0.3333, 0.8333, 0.114], ["Si", 0.1667, 1.0, 0.114], ["Si", 0.3333, 0.3333, 0.114], ["Si", 0.5, 0.6667, 0.114], ["Si", 0.5, 0.1667, 0.114], ["Si", 0.6667, 0.5, 0.114], ["Si", 0.8333, 0.8333, 0.114], ["Si", 0.6667, 1.0, 0.114], ["Si", 0.8333, 0.3333, 0.114], ["Si", 0.0, 0.6667, 0.114], ["Si", 0.0, 0.1667, 0.114], ["C", 0.1667, 0.6667, 0.1282], ["C", 0.3333, 0.0, 0.1282], ["C", 0.1667, 0.1667, 0.1282], ["C", 0.3333, 0.5, 0.1282], ["C", 0.5, 0.8333, 0.1282], ["C", 0.5, 0.3333, 0.1282], ["C", 0.6667, 0.6667, 0.1282], ["C", 0.8333, 0.0, 0.1282], ["C", 0.6667, 0.1667, 0.1282], ["C", 0.8333, 0.5, 0.1282], ["C", 0.0, 0.8333, 0.1282], ["C", 0.0, 0.3333, 0.1282], ["Si", 0.1667, 0.6667, 0.171], ["Si", 0.3333, 0.0, 0.171], ["Si", 0.1667, 0.1667, 0.171], ["Si", 0.3333, 0.5, 0.171], ["Si", 0.5, 0.8333, 0.171], ["Si", 0.5, 0.3333, 0.171], ["Si", 0.6667, 0.6667, 0.171], ["Si", 0.8333, 0.0, 0.171], ["Si", 0.6667, 0.1667, 0.171], ["Si", 0.8333, 0.5, 0.171], ["Si", 0.0, 0.8333, 0.171], ["Si", 0.0, 0.3333, 0.171], ["C", 1.0, 0.5, 0.1851], ["C", 0.1667, 0.8333, 0.1851], ["C", 0.0, 0.0, 0.1851], ["C", 0.1667, 0.3333, 0.1851], ["C", 0.3333, 0.6667, 0.1851], ["C", 0.3333, 0.1667, 0.1851], ["C", 0.5, 0.5, 0.1851], ["C", 0.6667, 0.8333, 0.1851], ["C", 0.5, 1.0, 0.1851], ["C", 0.6667, 0.3333, 0.1851], ["C", 0.8333, 0.6667, 0.1851], ["C", 0.8333, 0.1667, 0.1851], ["Si", 1.0, 0.5, 0.2279], ["Si", 0.1667, 0.8333, 0.2279], ["Si", 0.0, 0.0, 0.2279], ["Si", 0.1667, 0.3333, 0.2279], ["Si", 0.3333, 0.6667, 0.2279], ["Si", 0.3333, 0.1667, 0.2279], ["Si", 0.5, 0.5, 0.2279], ["Si", 0.6667, 0.8333, 0.2279], ["Si", 0.5, 1.0, 0.2279], ["Si", 0.6667, 0.3333, 0.2279], ["Si", 0.8333, 0.6667, 0.2279], ["Si", 0.8333, 0.1667, 0.2279], ["C", 0.1667, 0.6667, 0.2422], ["C", 0.3333, 0.0, 0.2422], ["C", 0.1667, 0.1667, 0.2422], ["C", 0.3333, 0.5, 0.2422], ["C", 0.5, 0.8333, 0.2422], ["C", 0.5, 0.3333, 0.2422], ["C", 0.6667, 0.6667, 0.2422], ["C", 0.8333, 0.0, 0.2422], ["C", 0.6667, 0.1667, 0.2422], ["C", 0.8333, 0.5, 0.2422], ["C", 0.0, 0.8333, 0.2422], ["C", 0.0, 0.3333, 0.2422], ["H", 0.1667, 0.6667, 0.2664], ["H", 0.3333, 0.0, 0.2664], ["H", 0.1667, 0.1667, 0.2664], ["H", 0.3333, 0.5, 0.2664], ["H", 0.5, 0.8333, 0.2664], ["H", 0.5, 0.3333, 0.2664], ["H", 0.6667, 0.6667, 0.2664], ["H", 0.8333, 0.0, 0.2664], ["H", 0.6667, 0.1667, 0.2664], ["H", 0.8333, 0.5, 0.2664], ["H", 0.0, 0.8333, 0.2664], ["H", 0.0, 0.3333, 0.2664], ["O", 0.2853, 0.0349, 0.9107], ["O", 0.6433, 0.0622, 0.9082], ["O", 0.3616, 0.8381, 0.9034], ["Ti", 0.3443, 0.5732, 0.7878], ["Ti", 0.0416, 0.5155, 0.7393], ["Ti", 0.1812, 0.7347, 0.7892], ["O", 0.5274, 0.0576, 0.8154], ["O", 0.8339, 0.9872, 0.8476], ["Ti", 0.0043, 0.7698, 0.8329], ["Ti", 0.8501, 0.9517, 0.8081], ["Ti", 0.4952, 0.2032, 0.8248], ["O", 0.8664, 0.7899, 0.8137], ["O", 0.8176, 0.8145, 0.9077], ["O", 0.7961, 0.3293, 0.8019], ["O", 0.517, 0.4956, 0.6575], ["O", 0.5178, 0.2964, 0.7857], ["O", 0.5503, 0.76, 0.9203], ["O", 0.3273, 0.6557, 0.6557], ["N", 0.0781, 0.085, 0.91], ["Ti", 0.8665, 0.6725, 0.74], ["Ti", 0.2283, 0.1075, 0.8736], ["O", 0.5258, 0.6209, 0.7617], ["N", 0.6931, 0.363, 0.6613], ["Ti", 0.3245, 0.3178, 0.6861], ["Ti", 0.5212, 0.9479, 0.7835], ["Ti", 0.1626, 0.006, 0.7229], ["O", 0.1864, 0.1737, 0.7086], ["O", 0.5039, 0.9841, 0.9631], ["O", 0.8505, 0.3618, 0.7406], ["O", 0.7987, 0.1419, 0.9629], ["N", 0.3749, 0.7483, 0.7995], ["O", 0.8649, 0.8378, 0.7544], ["Ti", 0.4538, 0.0433, 0.8975], ["Ti", 0.1455, 0.2905, 0.9194], ["Ti", 0.4929, 0.3434, 0.9347], ["O", 0.1894, 0.3494, 0.6573], ["O", 0.5944, 0.113, 0.7587], ["N", 0.0249, 0.6718, 0.7562], ["Ti", 0.8313, 0.3315, 0.6897], ["Ti", 0.7113, 0.4497, 0.8845], ["O", 0.1602, 0.8588, 0.9624], ["O", 0.6869, 0.8397, 0.9655], ["O", 0.0127, 0.0069, 0.9656], ["O", 0.0093, 0.5201, 0.6566], ["N", 0.069, 0.9328, 0.8628], ["Ti", 0.2164, 0.1784, 0.7907], ["O", 0.9703, 0.2809, 0.9168], ["O", 0.6436, 0.3391, 0.8486], ["O", 0.5568, 0.2584, 0.9067], ["Ti", 0.6623, 0.0032, 0.6849], ["O", 0.8568, 0.5905, 0.8588], ["O", 0.2463, 0.5071, 0.898], ["O", 0.6896, 0.162, 0.7043], ["O", 0.7136, 0.6801, 0.7085], ["O", 0.9993, 0.8266, 0.7058], ["O", 0.2105, 0.0551, 0.7617], ["Ti", 0.8386, 0.8488, 0.6822], ["O", 0.9945, 0.3823, 0.8526], ["O", 0.9774, 0.4704, 0.9624], ["N", 0.6882, 0.9178, 0.7798], ["O", 0.3338, 0.1706, 0.9636], ["Ti", 0.3534, 0.8523, 0.7173], ["O", 0.4014, 0.0796, 0.8618], ["O", 0.1672, 0.877, 0.8087], ["Ti", 0.8525, 0.3298, 0.9373], ["O", 0.6862, 0.8491, 0.6572], ["O", 0.1726, 0.5304, 0.7675], ["O", 0.5198, 0.9879, 0.6582], ["Ti", 0.6404, 0.9709, 0.9416], ["Ti", 0.1633, 0.0154, 0.9435], ["O", 0.1616, 0.2524, 0.8682], ["O", 0.2923, 0.4831, 0.8255], ["O", 0.5349, 0.8636, 0.715], ["O", 0.829, 0.6744, 0.6567], ["Ti", 0.8896, 0.4512, 0.8343], ["O", 0.3045, 0.1843, 0.8277], ["O", 0.318, 0.359, 0.7718], ["O", 0.3078, 0.9908, 0.7069], ["O", 0.027, 0.1106, 0.7977], ["O", 0.0232, 0.3878, 0.7027], ["O", 0.8023, 0.9591, 0.7087], ["O", 0.3201, 0.479, 0.7053], ["O", 0.8286, 0.1749, 0.6588], ["Ti", 0.6938, 0.6954, 0.9359], ["O", 0.3383, 0.1973, 0.6575], ["O", 0.518, 0.5056, 0.9625], ["O", 0.1677, 0.3219, 0.961], ["O", 0.8598, 0.5386, 0.7031], ["Ti", 0.3562, 0.6833, 0.92], ["O", 0.8162, 0.6762, 0.9628], ["Ti", 0.5059, 0.4375, 0.7546], ["Ti", 0.1782, 0.4221, 0.8584], ["Ti", 0.2054, 0.5138, 0.683], ["O", 0.9831, 0.9803, 0.6568], ["O", 0.6666, 0.3265, 0.9617], ["Ti", 0.9282, 0.9631, 0.8817], ["O", 0.8413, 0.4304, 0.9057], ["O", 0.6299, 0.5247, 0.9112], ["O", 0.7069, 0.5004, 0.7569], ["O", 0.3399, 0.8676, 0.7565], ["O", 0.1541, 0.8211, 0.6552], ["O", 0.5015, 0.3819, 0.7128], ["O", 0.3236, 0.6645, 0.9611], ["Ti", 0.6912, 0.8241, 0.7441], ["Ti", 0.6641, 0.5, 0.6827], ["N", 0.1788, 0.669, 0.7065], ["Ti", 0.6986, 0.3017, 0.7677], ["Ti", 0.0408, 0.688, 0.6825], ["N", 0.0371, 0.6125, 0.8174], ["O", 0.3425, 0.3169, 0.9138]]}, "definitions": "The barrier for holes is the channel's valence edge less the insulator's, and that for electrons is the insulator's conduction edge less the channel's. By our own rule, the glass's valence edge passes over one filled level for every 20 anions, which in oxides usually puts it 0.2 to 0.7 eV under the highest, and with nitrogen can put it further. Its conduction edge passes over up to as many empty levels that are spread over fewer than ten atoms.", "run_times": ["r²SCAN and HSE06 on the channel's crystal (8 atoms): 8 s on 16 vCPUs (Intel Xeon).", "melt, quench and vibrations of the glass with PET-MAD, 6 runs (105 atoms): 2,280 to 2,873 s each on 4 vCPUs (AMD EPYC).", "r²SCAN relaxation of the glass in the DFT code, 6 runs (105 atoms): 161 to 489 s each on 16 vCPUs (AMD EPYC).", "levels of the glass in the DFT code, once with HSE06 and twice with dielectric-dependent PBE0, 6 runs (105 atoms): 326 to 529 s each on 16 vCPUs (AMD EPYC, Intel Xeon).", "melt and quench of the insulator on the channel with PET-MAD, 10 runs (278 atoms): 992 to 1,793 s each on 16 vCPUs (AMD EPYC, Intel Xeon).", "r²SCAN relaxation of the stack in the DFT code, 10 runs (374 atoms): 241 to 903 s each on 16 vCPUs (AMD EPYC, Intel Xeon)."]}